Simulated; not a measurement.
{"formula": "SrGdCuTe2Se", "space_group": "Cmcm", "property": "electric field gradients and quadrupole couplings", "method": {"name": "r²SCAN+rVV10", "program": "dft", "known_error": "In our tests on 74 crystals, none a known magnet or with a U, 83 quadrupole couplings lay typically 10% from the measured ones, but small ones can be far off, and in four salts with nearly degenerate d orbitals Fe's Mössbauer splittings were mostly 1.6 to 3 times too large."}, "notes": ["The gradients are for atoms at rest. Vzz is the tensor's principal value of largest size. A coupling is the size of eQVzz/h, for the isotope's tabulated quadrupole moment Q (Stone, IAEA, INDC(NDS)-0833, 2021).", "Spin–orbit coupling is left out, which can move the gradients at and beside Gd and Te. In our tests it moved some heavy elements' by next to nothing, and Bi's in Bi₂Se₃ by over half.", "The gradient at Gd is less sure than the known error says: in our tests on three metals, Gd's was 0.4 to 1.6 times the measured one.", "The gradients are those of the magnetic state, whose order, uneven filling of the orbitals or slight distortion can give a site a gradient or an asymmetry that the structure's symmetry forbids. Where it makes a site's atoms differ, the largest is given. An NQR line leaves out the hyperfine field of that order, which would split it.", "The remaining notes are on the crystal's structure and ground state.", "Without spin–orbit coupling, a narrow gap in r²SCAN+rVV10 of a compound of Sb, Te, Hg or Tl can be too wide as well as too narrow.", "With spin–orbit coupling a gap in r²SCAN+rVV10 is usually too narrow, so it needn't be nearer the real one than the gap without.", "r²SCAN+rVV10 can choose the wrong magnetic order, or give one to a crystal that really has none."], "caution": "The crystal's structure or ground state is in some doubt; see the notes after the results.", "structure": {"cell": {"a": 4.273, "b": 14.283, "c": 10.814}, "sites": [["Sr", "4c", 0, 0.2688, 0.25], ["Gd", "4a", 0, 0, 0], ["Cu", "4c", 0, 0.5259, 0.25], ["Te", "8f", 0, 0.3541, 0.5666], ["Se", "4c", 0, 0.93, 0.25]], "relaxed_in": "r²SCAN+rVV10", "starting_structure": "a calculated one from the Open Quantum Materials Database"}, "values": {"sites": {"Sr": {"Vzz_1e21_V_per_m2": -1.51, "asymmetry": 0.7, "isotope": "87Sr", "quadrupole_coupling_size_MHz": 11.1, "highest_NQR_line_MHz": 1.78}, "Gd": {"Vzz_1e21_V_per_m2": -2.6, "asymmetry": 0.38, "isotope": "155Gd", "quadrupole_coupling_size_MHz": 79.9, "highest_NQR_line_MHz": 40.9}, "Cu": {"Vzz_1e21_V_per_m2": -0.42, "asymmetry": 0.67, "Vzz_axis": "along c", "isotope": "63Cu", "quadrupole_coupling_size_MHz": 2.23, "highest_NQR_line_MHz": 1.2}, "Te": {"Vzz_1e21_V_per_m2": 13.2, "asymmetry": 0.27}, "Se": {"Vzz_1e21_V_per_m2": 10.7, "asymmetry": 0.76}}}, "ground_state": {"method": "r²SCAN+rVV10", "program": "dft", "energy_above_hull_meV_per_atom": 6, "magnetic_order": "antiferromagnetic", "kind_of_order_is_decided_in_this_method": false}, "notes_on_the_results": {"notes": ["By Löwdin's projections, Cu's d orbitals hold 9.82 electrons, and dxy + dx²−y² − (dxz + dyz)/2 − dz² is +0.02, with z along the axis of Vzz. These counts move charge from anions to cations, so they compare only between sites with like neighbours, and to about 0.03 electron. A positive imbalance makes Vzz more positive, but uneven p orbitals, which aren't counted, often outweigh it.", "The remaining notes are on the crystal's structure and ground state.", "The magnetic order is undecided, since the lowest states are too close to rank with confidence.", "The gap depends on the order: in r²SCAN+rVV10 and on the same k-points, another state, with a net moment of 7.0 μB per formula unit, has a gap that is 0.18 eV narrower."]}, "run_times": {"this_property": ["r²SCAN+rVV10 single point with electric field gradients (12 atoms, 108 k-points, spin-polarised): 70 s on 16 vCPUs (Intel Xeon).", "r²SCAN+rVV10 single point (12 atoms, 108 k-points, spin-polarised): 64 s on 16 vCPUs (AMD EPYC).", "Together these used 36 vCPU-minutes."]}}